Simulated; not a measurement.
{"formula": "Rb2ZnO2", "space_group": "Ibam", "property": "effective masses", "method": {"name": "r²SCAN without spin–orbit coupling or phonons, as the bare bands' conductivity masses, averaged over each edge's carriers at 300 K", "program": "The DFT code and BoltzTraP2 26.3.1", "known_error": "We have no test on bands as narrow as its holes', whose masses depend strongly on the functional, and whose real carriers often hop as small polarons, while in our tests the electrons' masses of 12 semiconductors were 8% off HSE06's."}, "notes": ["A carrier's mass is the harmonic mean over directions.", "The distance to the next band is the least at one k-point, among the states within 0.1 eV of the edge.", "Coordinates of k are in the reciprocal axes of the conventional cell.", "The remaining notes are on the crystal's structure and ground state.", "The gap in r²SCAN is typically 20 to 30% too narrow, by our tests."], "structure": {"cell": {"a": 6.245, "b": 11.028, "c": 5.468}, "sites": [["Rb", "8j", 0.1491, 0.347, 0], ["Zn", "4a", 0, 0, 0.25], ["O", "8j", 0.1726, 0.0917, 0]], "relaxed_in": "r²SCAN", "starting_structure": "a calculated one from the Alexandria database"}, "values": {"electron_mass_mₑ": 0.35, "electron_masses_by_direction_mₑ": {"along c": 0.33, "along a": 0.34, "along b": 0.39}, "electron_density_of_states_mass_mₑ": 0.35, "effective_density_of_conduction_states_at_300_K_per_cm3": 5.1e+18, "conduction_bottom_at": "Γ", "distance_to_the_next_conduction_band_eV": 2.85, "hole_mass_mₑ": 7.1, "hole_masses_by_direction_mₑ": {"along b": 5.5, "along c": 6.3, "along a": 12}, "hole_density_of_states_mass_mₑ": 14, "effective_density_of_valence_states_at_300_K_per_cm3": 1.3e+21, "valence_top_at": "near k = (0.16, 0, 0.15)", "distance_to_the_next_valence_band_eV": 0.06}, "ground_state": {"method": "r²SCAN", "program": "dft", "energy_above_hull_meV_per_atom": 8, "magnetic_order": "none"}, "notes_on_the_results": {"notes": ["The valence band comes within 0.02 eV of its top at Γ too.", "The remaining notes are on the crystal's structure and ground state.", "The crystal lies 8 meV per atom above another structure of this formula, a measured one (COD 1528175) in space group P2_1/c."]}, "run_times": {"this_property": ["r²SCAN single point with band energies, 3 runs (10 atoms, 48 k-points): from 8 s (bands at 1 k-point) to 34 s (bands at 57 k-points) on 4 vCPUs (Intel Xeon), summing to 66 s.", "r²SCAN single point with band energies, 4 runs (10 atoms, 48 k-points): from 15 s (bands at 284 k-points) to 26 s (bands at 320 k-points) on 16 vCPUs (Intel Xeon), summing to 72 s.", "BoltzTraP2, band interpolation and Boltzmann transport (10 atoms, 5 bands, 574 irreducible k-points): 22 s on 4 vCPUs (AMD EPYC).", "Together these used 25 vCPU-minutes."]}}